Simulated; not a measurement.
{"formula": "LiInSn2Br6", "space_group": "R3", "property": "relaxed structure and formation energy", "method": {"name": "r²SCAN+rVV10", "program": "dft"}, "notes": ["A learned potential took the relaxation's first steps, and DFT finished it. No distortion of lower symmetry was looked for, except any that an order of spins or orbitals brings, so the crystal may be unstable against one.", "The values with spin–orbit coupling rest on a further run, with no atom moved. All the others leave it out.", "The hull is built from a list of measured and predicted phases of these elements, in the same method. Most of those were relaxed by a learned potential and then loosely by DFT, which in a few left the potential's cell as it was.", "A label such as Sn1 counts that element's sites, in the structure's order.", "The formation energy is relative to bcc Li, fcc In, grey Sn and solid Br₂.", "Our list of phases has no other structure of this formula, so none was compared.", "The gap of a halide in r²SCAN+rVV10 is typically 25 to 35% too narrow, by our tests.", "With spin–orbit coupling a gap in r²SCAN+rVV10 is usually too narrow, so it needn't be nearer the real one than the gap without."], "values": {"formation_energy_eV_per_atom": -0.931, "energy_above_hull_meV_per_atom": 69, "cohesive_energy_eV_per_atom": 2.94, "band_gap_eV": 2.0, "gap_is_direct": true, "least_direct_gap_eV": 2.0, "density_g_per_cm3": 4.3, "volume_Å3_per_atom": 32.41, "magnetic_order": "none", "formation_energy_with_spin_orbit_eV_per_atom": -0.922, "band_gap_with_spin_orbit_eV": 1.87, "least_direct_gap_with_spin_orbit_eV": 1.89, "dimensions_of_bonding": 3, "is_polar": true, "nearest_neighbours_Å": {"Li–Br": 2.76, "Sn–Br": 2.77, "In–Br": 3.14}, "neighbours": {"Li": "6 Br (3 at 2.76 and 3 at 2.78 Å) [LiBr₆ octahedron]", "In": "6 Br (3 at 3.14 and 3 at 3.51 Å)", "Sn1": "6 Br (3 at 2.77 and 3 at 3.28 Å)", "Sn2": "6 Br (3 at 2.81 and 3 at 3.16 Å)", "Br1": "2 Sn at 2.77 and 3.16 Å, 1 Li at 2.78 Å and 1 In at 3.51 Å", "Br2": "1 Li at 2.76 Å, 2 Sn at 2.81 and 3.28 Å and 1 In at 3.14 Å"}, "shortest_distances_of_other_pairs_Å": {"In–Sn": 3.93, "Li–Sn": 3.98}, "lowest_mixture_of_other_formulas": [{"formula": "InBr3", "space_group": "C2/m", "share_of_atoms": 0.4, "formation_energy_eV_per_atom": -1.007, "structure_is_from": "the Materials Project"}, {"formula": "SnBr2", "space_group": "Pnma", "share_of_atoms": 0.3, "formation_energy_eV_per_atom": -0.832, "structure_is_from": "the Materials Project"}, {"formula": "LiBr", "space_group": "Fm-3m", "share_of_atoms": 0.2, "formation_energy_eV_per_atom": -1.736, "structure_is_from": "the Materials Project"}, {"formula": "Sn", "share_of_atoms": 0.1}], "energy_above_that_mixture_meV_per_atom": 69}, "structure": {"cell": {"a": 7.286, "c": 21.149}, "sites": [["Li", "3a", 0, 0, 0], ["In", "3a", 0, 0, 0.4826], ["Sn", "3a", 0, 0, 0.1884], ["Sn", "3a", 0, 0, 0.6684], ["Br", "9b", 0.0295, 0.3224, 0.9227], ["Br", "9b", 0.0443, 0.7035, 0.742]], "relaxed_in": "r²SCAN+rVV10", "before_relaxation": {"source": "a calculated one from the Alexandria database", "space_group": "R3", "cell": {"a": 7.523, "c": 20.965}, "sites": [["Li", "3a", 0, 0, 0], ["In", "3a", 0, 0, 0.4815], ["Sn", "3a", 0, 0, 0.1894], ["Sn", "3a", 0, 0, 0.6757], ["Br", "9b", 0.0033, 0.3254, 0.9257], ["Br", "9b", 0.0648, 0.7092, 0.7492]]}}, "notes_on_the_results": {"notes": ["Through its 6 Br, Li shares a face with 1 Sn, edges with 3 Sn, and corners with 6 In and 3 Sn. Through its 6 Br, In shares a face with 1 Sn, edges with 3 Sn, and corners with 6 Li and 3 Sn. Through its 6 Br, Sn1 shares a face with 1 Li, edges with 3 In, and corners with 3 Li and 6 Sn (Sn–Br–Sn 123 to 142°). Through its 6 Br, Sn2 shares a face with 1 In, edges with 3 Li, and corners with 3 In and 6 Sn (Sn–Br–Sn 123 to 142°).", "No moments survive from a start with parallel spins.", "The band gap is direct, at Γ."], "on_the_method": {"known_error": "On compounds with a large volume per atom in our tests, it missed measured formation enthalpies by 0.06 eV per atom and volumes by 1.7% on average. Its competing phases and elements may have used any of our builds. Put on one zero, their energies agreed within 0.13 meV per atom in nine of ten, but about one magnetic run in fifty ended in another state."}}, "run_times": {"relaxation_and_ground_state": ["The learned potential PET-MAD, first guess at the structure, which DFT may not use (10 atoms): 19 s on 4 vCPUs (AMD EPYC).", "r²SCAN+rVV10 single point, 2 runs (10 atoms): 9 s (25 k-points) and 23 s (3×3×3 k-mesh, spin-polarised) on 4 vCPUs (Intel Xeon).", "r²SCAN+rVV10 relaxation (10 atoms, 3×3×3 k-mesh, 10 steps): 32 s on 4 vCPUs (Intel Xeon).", "r²SCAN+rVV10 relaxation (10 atoms, 5×5×5 k-mesh, 2 steps): 8 s on 16 vCPUs (Intel Xeon).", "r²SCAN+rVV10 single point with band energies (10 atoms, 50 k-points, bands at 50 k-points): 13 s on 16 vCPUs (Intel Xeon).", "r²SCAN+rVV10 single point with band energies (10 atoms, 50 k-points, bands at 3 k-points): 9 s on 4 vCPUs (Intel Xeon).", "r²SCAN+rVV10+SOC single point with band energies, 2 runs (10 atoms, 25 k-points): 10 s (bands at 8 k-points) and 13 s (with a search for the band edges over many further k-points) on 16 vCPUs (Intel Xeon).", "Together these used 18 vCPU-minutes."]}}